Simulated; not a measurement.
{"property": "capture of carriers at a defect's level", "host": "α-quartz SiO₂", "formula": "SiO2", "space_group": "P3_221", "defect": "Ge on a site of Si next to an interstitial K", "symbol": "Ge_Si–K_i", "level": "(0/-1)", "method": "Every value is calculated by DFT, and not measured, in our plane-wave PAW DFT code. Each is under its method's name: the screened hybrid HSE06; DD-r²SCAN, which is r²SCAN with a share of 1/ε∞ = 0.417 of unscreened exact exchange; the middle-range hybrid HISS; or plain r²SCAN, whose gap is too narrow. The cell has 144 sites, on r²SCAN's lattice, with one mean-value k-point and smooth cutoffs centred on 510 eV (HSE06 and HISS) and 540 eV (DD-r²SCAN and r²SCAN). Each charge's start came from a search of many sites, shapes and spins in r²SCAN and HSE06, on an earlier build. HSE06 relaxed those starts. To find two states that a downhill path joins, one charge's structure is then given the other charge and relaxed. Each method relaxed both states at those spins, and followed each along the line through the minima, with closed shells kept unpolarised. Lower electronic states were searched for at both minima's structures, and not at the other points. The points take a looser SCF tolerance than the default, which moved a test's energy by under 0.2 meV. Where the carrier leaves its orbital on the defect, the difference of the two curves is extended as a straight line. Levels have Kumagai and Oba's correction (Phys. Rev. B 89, 195205), and count from that method's own band edges. The ions beyond the cell are added, as a second vibration that a point charge displaces, to the relaxation energies, Huang–Rhys factors, light, barriers and cross-sections. Cross-sections follow Alkauskas, Yan and Van de Walle (Phys. Rev. B 90, 075202), on each method's anharmonic curves. All take HSE06's electron–phonon coupling with the bands within 26 meV of the edge, uncorrected for the cell's charge, and a point charge's Sommerfeld factor at HSE06's harmonic mean mass. That analysis is by our own code. There is no spin–orbit coupling, dispersion term, vibrational entropy or narrowing of the gap by vibrations.", "lab_check": {"result": "This kind missed most of the marks that were set before it was compared with measurements. Only its levels passed. The figures are HSE06's, mostly for Si, Ge and GaN, and no gate oxide or silicon nitride was checked.", "levels": "Passed in HSE06 and DD-r²SCAN, and missed in the other two. 55 of 57 were found, and missed by 0.13 eV on average (10% of the gap), and by up to 0.67. DD-r²SCAN's missed by 0.13, HISS's by 0.18 and r²SCAN's by 0.28. Differences within a host missed by 0.14 eV, which is 90% of their mean size, though those over 0.2 eV had the right sign in 93% of pairs. The only three in oxides (Ga₂O₃ and ZnO) were all about 0.4 eV too shallow (34 to 71% of their depth). HSE06's gaps of GaN and AlN are 8% too narrow, and the other hybrids' 5 to 16% too wide. Oxides' gaps may be further off.", "relaxation_energies": "Missed. 20 were too large by 0.17 eV on average (53% of the measured mean), as an offset and not a factor, and the other hybrids' were larger still. In GaN about 0.07 eV of that comes from how the measured ones are defined. Changes within a host were good to 28%, and those over 0.1 eV had the right sign in 96% of pairs. Ten phonon energies were 37% too low, largely as they leave out the ions beyond the cell.", "light": "Missed. All 16 energies were too low, by 0.45 eV on average (17%; DD-r²SCAN's missed by 12% and HISS's by 11%) and by up to 1.3 in ZnO, though changes over 0.2 eV within a host all had the right sign. Ten widths in GaN were within 11% on average, but their order was unreliable.", "cross_sections": "Missed badly. 30 of 44 got a value. The 16 that release under three times their relaxation energy were off by a median factor of 10, and by up to 10⁵. The other 14 were off by a median factor of about 6,000, and by up to 10¹⁰ or more, nearly all too low, as were all 7 at attractive centres.", "barriers": "Missed. The cross-sections' own had a value for only 11, which missed by 0.02 eV on average, or as much as their size. Of the 16 classical barriers on the curves, 8 were under 0.1 eV, and the rest were 0.12 to 2.3 eV. So a high barrier or a small cross-section here doesn't show that the real capture is slow."}, "known_error": "A random sample, of 69 levels of 25 defects, was repeated in HSE06 in a cell about twice as large, at one k-point. In gaps over 2 eV the levels moved by 0.3% of the gap on average, the relaxation energies by 1.5% of their mean and the barriers by 5% of theirs. In narrower gaps those were 1.3%, 7% and 27%, the last mostly in a few cases. Cross-sections typically moved under twofold, but at worst by over 10⁵ (in Ge). By the later, fuller set of those repeats, about one in nine distances between the minima, and one in seven Huang–Rhys factors, moved by 10% or more. Searching 26 crossings in all coordinates changed their barriers by about 20% of their mean, and lowered 5 by over 0.1 eV. In a small cell, VASP's HSE06 repeated 172 sums of the two relaxation energies to 0.3% of their mean in the wider gaps, and to 0.5% in the narrower. In one more it ended in another electronic state, and was 55% higher. A barrier that rests on an extended curve is rough. Searching 61 defects again, with three times the random moves, found a lower state at 7 of their 183 stable charges (4%).", "definitions": "Q is the mass-weighted distance along the straight line from the higher charge's minimum (x = 0) to the lower's (x = 1). A charge's relaxation energy is its energy at the other's structure above its own minimum. Its phonon energy is from the cell's curvature along Q about that minimum, and its Huang–Rhys factor counts the phonons in its relaxation. A barrier on the curves is the least classical energy at which the two states meet, with the carrier at its band's edge. Tunnelling or a crossing off the line can make a real activation energy far lower, and a repulsive centre's field adds to it. Marcus's is (released − λ)²/4λ, for the mean relaxation energy λ, where the two are within twofold. A capture is inverted if it releases more than the final charge's relaxation energy. Light's energies are vertical ones, between the level and that band's edge. They're given where they lie in the gap and both charges keep the carrier on the defect, and don't show that it glows. A width is at half height, for a Gaussian. It takes one vibration along the line for all those in the cell, and so is narrower than they would give wherever soft and stiff ones both take part. A cross-section is for direct capture by many phonons alone, into one final structure, and is the coefficient over √(3kT/m), with the density-of-states mass. It leaves out capture through excited or hydrogen-like states, other vibrations, Auger capture and light, so a real one can be far larger. The carrier is taken to be in its band, though many oxides trap holes by themselves. A host's atom between the sites, with an empty site beside it, has sometimes just swung aside by about 1 Å, with its bonds whole. A small v is a vacancy.", "notes_with_values_in_HSE06_unless_they_name_another_method": ["Some of these results are doubtful; see the notes after them."], "band_gap_eV": {"HSE06": 7.82, "DD-r²SCAN": 10.58, "HISS": 8.97, "r²SCAN": 6.61}, "level_above_valence_band_eV": {"HSE06": 5.15, "DD-r²SCAN": 7.14, "HISS": 5.98, "r²SCAN": 4.34}, "distance_between_the_minima_u½Å": {"HSE06": 12.65, "DD-r²SCAN": 12.02, "HISS": 12.09, "r²SCAN": 11.83}, "longest_move_of_an_atom_Å": {"HSE06": 1.12, "DD-r²SCAN": 1.09, "HISS": 1.08, "r²SCAN": 1.05}, "part_of_each_relaxation_energy_from_ions_beyond_the_cell_eV": 0.33, "states": [{"charge": 0, "net_spin_μB": 1, "structure_in_HSE06": "One Ge lies 0.51 Å from a 4-fold site of Si, with 4 O at 1.83 to 1.91 Å. One K lies between the sites, with 8 O at 2.43 to 2.88 Å, 3 Si at 2.97 to 3.11 Å and 1 Ge at 3.10 Å. Those two atoms are 3.10 Å apart. Only an atom's twelve nearest neighbours are counted, and others may be as near as the last.", "relaxation_energy_eV": {"HSE06": 2.55, "DD-r²SCAN": 2.85, "HISS": 2.75, "r²SCAN": 2.47}, "phonon_energy_meV": {"HSE06": 18, "DD-r²SCAN": 20, "HISS": 19, "r²SCAN": 18}, "Huang_Rhys_factor": {"HSE06": 130.0, "DD-r²SCAN": 130.0, "HISS": 130.0, "r²SCAN": 120.0}}, {"charge": -1, "net_spin_μB": 0, "structure_in_HSE06": "One O lies between the sites, with 2 Si at 1.62 to 1.82 Å and 1 K at 2.65 Å. One Ge lies 0.95 Å from a 4-fold site of Si, with 3 O at 1.82 to 1.98 Å. One K lies between the sites, with 7 O at 2.40 to 2.73 Å, 2 Si at 2.94 to 3.04 Å and 1 Ge at 3.08 Å. A 2-fold site of O is empty, 1.62 Å from the O, 1.21 Å from the Ge and 3.01 Å from the K. Of the host's other atoms, these have drawn together: Si–Si from 3.06 to 2.49 Å.", "relaxation_energy_eV": {"HSE06": 2.3, "DD-r²SCAN": 2.4, "HISS": 2.44, "r²SCAN": 2.1}, "phonon_energy_meV": {"HSE06": 28, "DD-r²SCAN": 30, "HISS": 29, "r²SCAN": 28}, "Huang_Rhys_factor": {"HSE06": 74.0, "DD-r²SCAN": 72.0, "HISS": 74.0, "r²SCAN": 65.0}}], "electron_capture": {"reaction": "Ge_Si–K_i(0) + e⁻ → Ge_Si–K_i(-1)", "centre": "neutral", "energy_released_eV": {"HSE06": 2.68, "DD-r²SCAN": 3.44, "HISS": 2.99, "r²SCAN": 2.27}, "barrier_on_the_curves_eV": {"HSE06": 0.05, "HISS": 0.09, "r²SCAN": 0.01}, "Marcus's_barrier_eV": {"HSE06": 0.01, "DD-r²SCAN": 0.06, "HISS": 0.02, "r²SCAN": 0.0}, "emitted_light_eV": {"HSE06": 0.38, "DD-r²SCAN": 1.04, "HISS": 0.56, "r²SCAN": 0.17}, "its_width_at_0_K_eV": {"DD-r²SCAN": 0.55}, "absorbed_light_that_frees_the_carrier_eV": {"HSE06": 5.22, "DD-r²SCAN": 6.28, "HISS": 5.75, "r²SCAN": 4.74}, "doubts_on_the_cross_section": "With the coupling at Ge_Si–K_i(0) instead, HSE06 gives 1.8e-15 cm². A value over 8.7e-14 cm² passes what s-wave scattering allows at 300 K, so it only shows that the capture is very fast.", "direct_multiphonon_cross_section_at_300_K_cm²": {"HSE06": 4.9e-14, "DD-r²SCAN": 3.3e-16, "HISS": 1.8e-14, "r²SCAN": 9.8e-14}, "its_range_among_the_hybrids_in_decades": 2.2, "in_HSE06": {"coupling_eV_per_u½Å": 0.024, "coupling_taken_at": "Ge_Si–K_i(-1)", "Sommerfeld_factor_at_300_K": 1.0, "coefficient_at_300_K_cm³_per_s": 8.1e-07, "cross_section_cm²": {"150 K": 6e-14, "450 K": 4.4e-14}, "its_activation_energy_near_300_K_eV": -0.01}}, "hole_capture": {"reaction": "Ge_Si–K_i(-1) + h⁺ → Ge_Si–K_i(0)", "centre": "attractive", "energy_released_eV": {"HSE06": 5.15, "DD-r²SCAN": 7.14, "HISS": 5.98, "r²SCAN": 4.34}, "barrier_on_the_curves_eV": {"HSE06": "over 2.5", "DD-r²SCAN": "over 2.5", "HISS": "over 2.5"}, "Marcus's_barrier_eV": {"HSE06": 0.77, "DD-r²SCAN": 1.95, "HISS": 1.11, "r²SCAN": 0.46}, "emitted_light_eV": {"HSE06": 2.6, "DD-r²SCAN": 4.3, "HISS": 3.23, "r²SCAN": 1.87}, "its_width_at_0_K_eV": {"HSE06": 0.51, "DD-r²SCAN": 0.51, "HISS": 0.51, "r²SCAN": 0.51}, "absorbed_light_that_frees_the_carrier_eV": {"HSE06": 7.44, "DD-r²SCAN": 9.54, "HISS": 8.42, "r²SCAN": 6.44}, "no_cross_section": "No usable electron–phonon coupling was obtained."}, "agreement_between_methods": {"the_level_lies": {"in the gap's upper half": "HSE06, DD-r²SCAN, HISS and r²SCAN"}, "the_lower_barrier_on_the_curves_is": {"the electron's": "HSE06, DD-r²SCAN, HISS and r²SCAN"}, "the_electron's_capture_is": {"inverted": "HSE06, DD-r²SCAN, HISS and r²SCAN"}, "the_hole's_capture_is": {"inverted": "HSE06, DD-r²SCAN, HISS and r²SCAN"}, "range_of_λ_among_the_hybrids_as_percent_of_its_mean": 8}, "atoms_in_HSE06": {"orbital_that_takes_the_carrier": "By Löwdin's projections at x = 0.5 and one k-point, which can make like atoms differ, it has 53% on Ge1 (mostly s), 16% on O4 (mostly p) and 12% on O2 (mostly p), and 0% on the half of the atoms that is furthest from the defect.", "bonds_and_near_distances_that_change_most_Å_from_0_to_-1": ["Si1–O4 3.173 → 1.816", "O6–K1 2.866 → 4.091", "O7–K1 3.546 → 2.731", "O5–K1 2.851 → 3.629", "O4–Ge1 1.906 → 2.682", "Si1–Si2 2.962 → 2.486"], "columns": "atom | place at x = 0, in Å from the defect's middle | move to x = 1, in Å | moments at x = 0 and 1, in μB | Bader charges likewise", "nearest_atoms": ["Ge1 | -0.69 -0.94 1.02 | -0.07 -0.49 -0.12 | 0.48 0.00 | 1.99 1.45", "K1 | 0.69 0.94 -1.02 | 0.13 0.15 1.10 | 0.00 0.00 | 0.84 0.84", "O1 | 0.97 -0.37 1.54 | -0.14 -0.34 0.18 | 0.02 0.00 | -1.53 -1.56", "O2 | -1.33 -0.97 2.74 | -0.23 -0.43 -0.21 | 0.16 0.00 | -1.49 -1.54", "O3 | -1.31 0.70 0.39 | -0.14 -0.34 -0.03 | 0.04 0.00 | -1.54 -1.56", "O4 | 0.02 -1.50 -0.66 | 0.85 0.28 -0.56 | 0.16 0.00 | -1.52 -1.66", "O5 | 0.94 2.97 -3.00 | 0.17 0.14 0.09 | 0.00 0.00 | -1.68 -1.68", "O6 | 1.18 -0.36 -3.52 | 0.03 -0.12 -0.15 | 0.00 0.00 | -1.68 -1.67", "Si1 | 2.41 -1.03 -2.69 | -0.22 0.04 0.25 | 0.00 0.00 | 3.34 3.34", "Si2 | 0.85 -2.83 -0.93 | 0.27 0.02 -0.20 | 0.02 0.00 | 3.33 3.31", "O7 | 1.07 2.98 1.86 | 0.04 0.17 -0.01 | 0.00 0.00 | -1.68 -1.68"]}, "curves_in_HSE06": {"columns": "x | Q in u½Å | the cell's energy in eV above its own minimum, of Ge_Si–K_i(0) | of Ge_Si–K_i(-1). Brackets mark a point that the curve leaves out, as one charge's electrons are changing their state there or before it, and a dash one that wasn't obtained.", "points": ["-0.57 | -7.26 | 2.634 | (5.622)", "-0.44 | -5.51 | 1.421 | 4.341", "-0.30 | -3.76 | 0.623 | 3.367", "-0.16 | -2.05 | 0.172 | 2.627", "0.00 | 0.00 | 0.000 | 1.966", "0.10 | 1.26 | 0.056 | 1.658", "0.20 | 2.53 | 0.207 | 1.411", "0.30 | 3.79 | 0.425 | 1.209", "0.40 | 5.06 | 0.683 | 1.030", "0.50 | 6.32 | 0.958 | 0.857", "0.60 | 7.59 | 1.229 | 0.674", "0.70 | 8.85 | 1.483 | 0.476", "0.80 | 10.12 | 1.714 | 0.269", "0.90 | 11.38 | 1.939 | 0.086", "1.00 | 12.65 | 2.214 | 0.000", "1.14 | 14.36 | 2.920 | 0.305", "1.18 | 14.95 | 3.361 | 0.633", "1.25 | 15.81 | 4.336 | 1.464", "1.31 | 16.55 | 5.660 | 2.681"]}, "host_crystal": {"primitive_cell_Å": ["4.9192 0.0000 0.0000", "-2.4596 4.2602 0.0000", "0.0000 0.0000 5.4160"], "supercell_matrix": [[-2, 1, 0], [-2, -3, 0], [2, 1, 2]], "nearest_image_Å": 13, "means_over_directions_in_r²SCAN": {"optical_permittivity": 2.4, "static_permittivity": 4.5, "mean_longitudinal_optical_phonon_meV": 124}, "masses_of_one_band_and_valley_in_HSE06": {"electron": {"density_of_states": 0.49, "harmonic_mean": 0.49}, "hole": {"density_of_states": 4.2, "harmonic_mean": 3.0}}}, "notes_on_the_results": {"notes_with_values_in_HSE06_unless_they_name_another_method": ["Ge_Si–K_i(0) is never the lowest charge (a negative U), by at least 0.73 eV: +1 and -1 are equal at 5.16 eV from the valence band's edge.", "This Ge_Si–K_i(-1) lies 0.71 eV above the lowest that was found at that charge, and so is metastable. The level between the two charges' lowest states is at 4.43 eV from the valence band's edge.", "In HSE06 and HISS the bound on the hole's barrier holds only on this straight line. Two parabolas with the mean relaxation energy would cross at under half that height, so a bent path may be far lower.", "In HSE06, DD-r²SCAN, HISS and r²SCAN an atom moves by over 0.6 Å, so one straight vibration describes the change only roughly.", "A level that involves a strongly relaxed state can depend on the cell. "]}, "run_times": ["HSE06 relaxation and search for lower electronic states in our DFT code, 4 runs (145 atoms): 18 to 30 s each on one H100.", "HSE06 in our DFT code: both charges' relaxations, the points of both curves, and the searches for lower electronic states (145 atoms): 168 s on one H100.", "HSE06 relaxation of the perfect supercell, and band edges in the primitive cell, in our DFT code (144 atoms): 15 s on one H200.", "HSE06 electron–phonon couplings with the band edges in our DFT code (145 atoms): 103 s on one H100.", "DD-r²SCAN in our DFT code: both charges' relaxations, the points of both curves, and the searches for lower electronic states (145 atoms): 251 s on one H100.", "DD-r²SCAN relaxation of the perfect supercell, and band edges in the primitive cell, in our DFT code (144 atoms): 14 s on one H200.", "HISS in our DFT code: both charges' relaxations, the points of both curves, and the searches for lower electronic states (145 atoms): 219 s on one H100.", "HISS relaxation of the perfect supercell, and band edges in the primitive cell, in our DFT code (144 atoms): 24 s on one H200.", "r²SCAN in our DFT code: both charges' relaxations, the points of both curves, and the searches for lower electronic states (145 atoms): 650 s on 32 vCPUs (Intel Xeon 6975P-C).", "r²SCAN relaxation of the perfect supercell, and band edges in the primitive cell, in our DFT code (144 atoms): 10 s on 32 vCPUs (AMD EPYC)."]}